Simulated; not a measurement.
{"formula": "Sc3Se2S2", "space_group": "C2/m", "property": "plasma frequency and Fermi velocity", "method": {"name": "r²SCAN", "program": "The DFT code and BoltzTraP2 26.3.1", "known_error": "In our tests on 28 metals, its plasma frequencies missed the measured ones by 13% in the median and were mostly too high, most of all in the magnets Fe and FeSn, at 1.7 and 2.6 times the measured."}, "notes": ["BoltzTraP2 interpolated the bands from 431 irreducible k-points. The sums over the Fermi surface are at 300 K, without spin–orbit coupling. The plasma frequency is Drude's, unscreened. All electrons are taken to have one mean free path λ, which isn't calculated. Correlations that make electrons heavier are left out."], "structure": {"cell": {"a": 12.706, "b": 3.797, "c": 6.491, "beta": 103.58}, "sites": [["Sc", "2a", 0, 0, 0], ["Sc", "4i", 0.2482, 0, 0.7378], ["Se", "4i", 0.3805, 0, 0.1399], ["S", "4i", 0.1357, 0, 0.3587]], "relaxed_in": "r²SCAN", "starting_structure": "a calculated one from the Alexandria database"}, "values": {"plasma_frequency_eV": 3.05, "rms_fermi_velocity_1e5_m_per_s": 4.65, "resistivity_times_mean_free_path_1e-16_ohm_m2": 25.6, "lowest_plasma_frequency_eV": 2.78, "highest_plasma_frequency_eV": 3.29, "resistivity_times_mean_free_path_along_best_axis_1e-16_ohm_m2": 20.9, "resistivity_times_mean_free_path_along_worst_axis_1e-16_ohm_m2": 30.7}, "ground_state": {"method": "r²SCAN", "program": "dft", "energy_above_hull_meV_per_atom": 14, "magnetic_order": "none"}, "notes_on_the_results": {"notes": ["The plasma frequency is 3.29 eV along b, 3.06 at 30° from the normal to the ab plane and 2.78 at 6° from [10−1], with a root mean square of 3.05. On their own k-mesh, these sums have 0.36 states per eV and atom at the Fermi level.", "The resistivity times λ is 20.9 × 10⁻¹⁶ Ω m² along b, 27.1 at 16° from the normal to the bc plane and 30.7 at 16° from c, with a harmonic mean of 25.6.", "The remaining notes are on the crystal's structure and ground state.", "Another structure of this formula, one from Alexandria in space group C2/m too but with its atoms arranged differently, lies 11 meV per atom below the crystal."]}, "run_times": {"this_property": ["r²SCAN single point with band energies, 3 runs (7 atoms, 288 k-points): from 8 s (bands at 148 k-points) to 13 s (bands at 431 k-points) on 16 vCPUs (AMD EPYC), summing to 31 s.", "BoltzTraP2, band interpolation and Boltzmann transport, 2 runs (7 atoms, 4 bands): 3 s (148 irreducible k-points) and 3 s (431 irreducible k-points) on 4 vCPUs (AMD EPYC).", "Together these used 8.7 vCPU-minutes."]}}